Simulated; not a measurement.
{"formula": "MgCr2O4", "space_group": "Fd-3m", "property": "relaxed structure and ground state", "method": {"name": "vdW-DF-cx", "program": "VASP 6.6.1", "in_general": "The crystal is relaxed with density functional theory in VASP, a plane-wave PAW code, using vdW-DF-cx, a nonlocal van der Waals functional, with spin. DFT starts from a learned potential's guess (PET-MAD or PET-OMat) where that lies near the starting structure, and from the starting structure too where the guess goes far. A few collinear magnetic orders are tried wherever a moment survives, and the relaxation keeps the starting symmetry unless such an order lowers it. All this is at 0 K, for perfectly ordered crystals, without zero-point energy, spin–orbit coupling or a Hubbard U. VASP gives the energies, forces and stresses, and our own optimiser moves the atoms and the cell, with the stress corrected for the finite cutoff.", "caveats": ["This functional's exchange is a GGA's, which makes a magnetic insulator's gap far too narrow, or closes it. In our test rev-vdW-DF2 gave NiCl₂ 1.0 eV, where HSE06 gave 4.2."]}, "notes": ["This functional's exchange is a GGA's, which makes a magnetic insulator's gap far too narrow, or closes it. In our test rev-vdW-DF2 gave NiCl₂ 1.0 eV, where HSE06 gave 4.2."], "structure": {"origin_choice": 2, "cell": {"a": 8.322}, "sites": [["Mg", "8a", 0.125, 0.125, 0.125], ["Cr", "16d", 0.5, 0.5, 0.5], ["O", "32e", 0.2612, 0.2612, 0.2612]], "relaxed_in": "vdW-DF-cx", "starting_structure": "a measured one from the Crystallography Open Database", "before_relaxation": {"space_group": "Fd-3m", "origin_choice": 2, "cell": {"a": 8.327}, "sites": [["Mg", "8a", 0.125, 0.125, 0.125], ["Cr", "16d", 0.5, 0.5, 0.5], ["O", "32e", 0.2589, 0.2589, 0.2589]]}}, "values": {"volume_Å3_per_atom": 10.29, "density_g_per_cm3": 4.43, "formation_energy_eV_per_atom": -2.315, "band_gap_eV": 1.71, "least_direct_gap_eV": 1.71, "magnetic_order": "antiferromagnetic", "net_spin_moment_μB_per_formula_unit": 0.0, "largest_atomic_spin_moment_μB": 2.33}, "measured": ["Measured at an unlisted temperature: a = 8.329 Å (Tarantino et al., IUCrJ, 2016; COD 1543900). The relaxed volume is 0.2% smaller. In the measured cell, the relaxed fractional coordinates put every atom within 0.01 Å of its measured place.", "The calculation began from the structure of COD 1533115 (Ehrenberg et al., Powder Diffraction 17, 230, 2002)."], "notes_on_the_results": {"notes": ["Relaxed MgCr₂O₄: space group Fd-3m, 14 atoms in the primitive cell, 10.29 Å³ per atom, 4.43 g/cm³", "Neighbours: Mg has 4 O at 1.96 Å [MgO₄ tetrahedron]. Cr has 6 O at 1.99 Å [CrO₆ octahedron, angles 85 to 95°]. O has 1 Mg at 1.96 Å and 3 Cr at 1.99 Å. The shortest Cr–Cr distance is 2.94 Å, Mg–Cr 3.45 Å and Mg–Mg 3.60 Å.", "Formation energy: −2.315 eV per atom, from hcp Mg (space group P6_3/mmc), antiferromagnetic bcc Cr (space group Im-3m) and O₂ molecules.", "Magnetism: antiferromagnetic, with no net moment. Spins are opposed in 2/3 of the Cr–Cr pairs at 2.94 Å. The spins form (210) layers 0.9 Å apart, two up and two down. The moments within atomic spheres, whose radii are about 0.4 of each atom's shortest bond and so grow with it, are Cr ±2.33 μB.", "This is the lowest state found from six collinear starts. On the structure relaxed from parallel spins, rougher runs with fewer k-points give the states these energies in meV per Cr, by the share of Cr–Cr pairs that are opposed: this order (2/3 at 2.95 Å and 1/3 at 5.12 Å), −60; 2/3 at 2.95 Å and 2/3 at 5.12 Å, −56; half at 2.95 Å and half at 5.12 Å, −43; 1/3 at 2.95 Å and 2/3 at 5.12 Å, −32; parallel, 0. With each relaxed and with the full k-points, this state lies 71 meV per Cr below parallel spins. The list leaves out the state without moments, which lies at +1256.", "This order strains the crystal by up to 0.7% and shifts atoms by up to 0.02 Å, which is averaged out in the structure above.", "Band gap (vdW-DF-cx): 1.71 eV, direct. That is in the zone of the magnetic cell, which is twice as large as the crystal's primitive cell and folds its bands."]}, "run_times": {"this_calculation": ["The learned potential PET-OMat, first guess at the structure, which DFT may not use (14 atoms): 10 s on 4 vCPUs (Intel Xeon).", "VASP, vdW-DF-cx single point, 7 runs (14 atoms): from 31 s (4×4×4 k-mesh, light settings) to 1.9 min (5×5×5 k-mesh, spin-polarised) on 16 vCPUs (AMD EPYC), summing to 8.5 min.", "VASP, vdW-DF-cx single point, 4 runs (28 atoms, spin-polarised): from 2.0 min (32 k-points, light settings) to 6.2 min (64 k-points) on 32 vCPUs, summing to 13 min.", "The learned potential PET-OMat, finite-difference Hessian to precondition DFT's relaxation, 4 runs: from 9 s (14 atoms) to 12 s (28 atoms) on 4 vCPUs (Intel Xeon), summing to 40 s.", "VASP, vdW-DF-cx relaxation, 2 runs (14 atoms, spin-polarised): 2.6 min (3×3×3 k-mesh, 4 steps) and 3.3 min (4×4×4 k-mesh, 3 steps) on 16 vCPUs (AMD EPYC).", "VASP, vdW-DF-cx relaxation, 2 runs (28 atoms, 3×3×3 k-mesh, spin-polarised, 4 steps): 4.3 to 4.5 min each on 32 vCPUs (AMD EPYC).", "VASP, vdW-DF-cx single point with band energies (28 atoms, 64 k-points, bands at 106 k-points, spin-polarised): 24 min on 32 vCPUs (AMD EPYC).", "Together these used 29 vCPU-hours."]}}